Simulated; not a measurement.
{"formula": "Tl2Mo7O22", "space_group": "C2/c", "property": "band gap", "method": {"name": "HSE06, without phonons or spin–orbit coupling, but for the values that name the coupling", "program": "dft", "known_error": "In our tests on 25 oxides of early transition metals to which it gave 2 to 4 eV, HSE06 missed the measured gap, mostly an edge of absorption, by 0.4 eV on average, and was usually too wide."}, "notes": ["HSE06's band edges were sought on its k-mesh, at points where the ground state's bands lie at or near their edges, and where its own levels pointed to a narrower gap. So a place that symmetry doesn't fix is usually taken from those bands, and is only rough.", "The change that spin–orbit coupling makes to the gap is from HSE06 made self-consistent with it.", "Coordinates of k are in the reciprocal axes of the conventional cell."], "values": {"band_gap_eV": 3.73, "gap_type": "indirect", "valence_top_at": "near k = (1, 0.33, 0)", "conduction_bottom_at": "zone-boundary point k = (1, 0, 0)", "least_direct_gap_eV": 3.79, "least_direct_gap_at": "zone-boundary point k = (1, 0, 0)", "band_gap_with_spin_orbit_eV": 3.72, "least_direct_gap_with_spin_orbit_eV": 3.78}, "structure": {"cell": {"a": 20.966, "b": 5.515, "c": 18.956, "beta": 121.82}, "sites": [["Tl", "8f", 0.1398, 0.2247, 0.1651], ["Mo", "4e", 0, 0.1173, 0.25], ["Mo", "8f", 0.0343, 0.2449, 0.9069], ["Mo", "8f", 0.1655, 0.3563, 0.8614], ["Mo", "8f", 0.1848, 0.3087, 0.5252], ["O", "8f", 0.0204, 0.0177, 0.1658], ["O", "8f", 0.0344, 0.2073, 0.9962], ["O", "8f", 0.0272, 0.4763, 0.6406], ["O", "8f", 0.0753, 0.1996, 0.82], ["O", "8f", 0.0761, 0.3071, 0.3025], ["O", "8f", 0.1246, 0.0771, 0.4697], ["O", "8f", 0.1301, 0.4229, 0.954], ["O", "8f", 0.1745, 0.341, 0.6079], ["O", "8f", 0.1771, 0.4045, 0.7802], ["O", "8f", 0.2222, 0.3622, 0.432], ["O", "8f", 0.2296, 0.1284, 0.9162]], "relaxed_in": "r²SCAN", "starting_structure": "a calculated one from the Materials Project"}, "ground_state": {"method": "r²SCAN", "program": "dft", "energy_above_hull_meV_per_atom": 12, "band_gap_eV": 2.95, "band_gap_with_spin_orbit_eV": 2.94, "magnetic_order": "none"}, "run_times": {"this_property": ["HSE06 single point with band energies, 2 runs (62 atoms, 5 k-points): 48 s (bands at 2 k-points) and 68 s (bands at 6 k-points) on 32 vCPUs (Intel Xeon).", "HSE06+SOC single point with band energies (62 atoms, 5 k-points, bands at 2 k-points): 7.1 min on 32 vCPUs (Intel Xeon).", "Together these used 4.8 vCPU-hours."]}}